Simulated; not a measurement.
{"step": "CH3OH* → CH2OH* + H*", "covered_by": "cod*, 2 in the cell, or 1.3 a nm²", "abbreviations": {"cod": "1,5-cyclooctadiene, C8H12"}, "face": "Ru(0001)", "about": "Part of a network of reactions for the thermal atomic layer deposition of Ru on itself. The slab was cut from the crystal at rev-vdW-DF2's lattice (a = 2.711, c = 4.276 Å), and is 6.4 Å thick, with its lowest 50% of atoms held. In rev-vdW-DF2's tests of this slab with Cl, CO and an adatom, a finer k-mesh than the energies' moved an energy of adsorption by up to 0.01 eV (0.5%), a wider cell (where the site was the same) by 0.01 eV (0.6%), and more held layers by 0.07 eV (3.3%), where the percentages are of those energies' mean size.", "method": "Plane-wave PAW DFT in our DFT code. rev-vdW-DF2 made the structures and vibrations, from starts that learned potentials proposed, and r²SCAN+rVV10, optB88-vdW and RPBE are single points on those structures. optB88-vdW is close kin to rev-vdW-DF2, so their agreement shows little. RPBE has no dispersion, so it binds large fragments too weakly, to the slab and to each other. A star marks what is adsorbed. Energies are electronic, with no zero-point energy unless they say so. PET-MAD ran with D3 dispersion. The slab is Ru100, with its lowest 50 atoms held, in a cell of 1.59 nm² by 25 Å, with a dipole correction. Its k-mesh is 2×2 shifted for structures and 3×3 shifted for energies, which are extrapolated from a Gaussian smearing of 0.2 eV. Each energy had a search for lower electronic states. rev-vdW-DF2's also tested for a magnet, and the other methods have spin only where it found one. In a bond or a structure the slab's atoms are marked (s) and the layer's (l), and z is from the slab's highest atom under the layer alone. Atoms count as bonded within 1.22 times the sum of their covalent radii plus 0.1 Å, and hollows of different stacking aren't told apart. Wavenumbers are with the slab held still, so by the reduced mass the stretch of a bond to one of its atoms is too low, by up to about half where that atom is much the lighter. The layer is held still too, so the stretch of a heavy atom's bond to one of its light atoms can be several times too low. The layer's copies are spectators, and whatever the equation names is added to them. Every structure has that same count, which stay whole on the slab but are arranged anew, and its energy is taken against the layer alone, as its own search arranged it, which needn't be the lowest way. What is added can squeeze the spectators into the rest of a small cell, which can cost more than on a wide face at this coverage. Only a metal atom that is added, bare or in a complex, may bond to spectators, and not if one of its ligands is their like. Any other bond to one counts as another species, and so as another step. Whether such a layer would form, or last at a process's temperature, isn't tested here. Each reactant and product is at its lowest found, in a cell of its own with the whole layer.", "the_layer_alone_in_rev-vdW-DF2": {"copies_by_their_bonds": {"C to 2 Ru (×4); H to 1 Ru (×4)": 1, "C to 1 Ru (×4); H to 1 Ru (×2)": 1}}, "search": "The learned potential PET-MAD began 18 scans and 40 guesses with the bonds half made, tried tops in 112 further arrangements of the spectators, and refined the lowest. DFT tried 3 of its lowest paths, and a lower one may exist. Moves between sites, of the spectators too, are taken to be faster than the step.", "known_errors": ["Against 15 barriers of small molecules on Ru, Rh, Ir and NiAl, derived from measurements (three are those of functionals that match molecular beams, one of them RPBE), the mean absolute error was 0.41 eV (46% of the mean size) in rev-vdW-DF2, 0.50 (55%) in r²SCAN+rVV10, 0.35 (39%) in optB88-vdW and 0.16 (18%) in RPBE. On average rev-vdW-DF2 put the 7 from the gas 0.56 eV (77%) too low, the 5 splittings on the surface 0.29 eV (31%) too low and the 3 recombinations 0.28 eV (22%) too high. In rev-vdW-DF2, 29 differences between them of over 0.2 eV (0.87 on average) were 58% off, and 86% had the right sign. So rev-vdW-DF2 missed our pass mark (0.2 eV and 25%, with differences under 50% off and 85% right in sign). RPBE met it. Trends between faces are barely tested. No measured case had a halogen, a precursor or a large ligand, or was on Mo or a silicide.", "That check is of clean faces. Among spectators only two values were checked, water's binding among O on Ru and CO's barrier to burning among O on Rh (with 0.44 of a layer, against the measured 0.5), and the mean absolute error was 0.18 eV (20% of the mean size) in rev-vdW-DF2, 0.33 (37%) in r²SCAN+rVV10, 0.18 (21%) in optB88-vdW and 0.27 (30%) in RPBE. These are too few for a pass.", "A lower arrangement may exist. A fragment that is no step's reactant has seldom had such a start.", "Of 161 random states and tops on covered faces, a search twice as long from another seed found one lower by over 0.1 eV for 29 (18%), by 1.12 eV at most, and only a higher one for 25. It found one for 1 of the 2 that had none.", "In 14 random cases with no spin in the narrower cells, VASP's r²SCAN+rVV10 gave the saddles' heights over their two ends within 0.008 eV of this program's on average (1.0% of their mean size), and 0.04 eV at worst."], "outcome": "The top is a saddle that was converged on DFT's forces, with a negative curvature along its mode. DFT relaxations from its two sides gave the structures before and after it. Those could stop at 0.05 eV/Å, so either may be a shelf and no true minimum.", "top_above_the_reactants_eV": {"covered": {"rev-vdW-DF2": 0.75, "r²SCAN+rVV10": 0.79, "optB88-vdW": 0.94, "RPBE": 0.95, "range": "0.20 eV, 23% of their mean size (0.19 eV without RPBE)"}, "clean": {"rev-vdW-DF2": 0.66, "r²SCAN+rVV10": 0.64, "optB88-vdW": 0.77, "RPBE": 0.88}}, "top_above_the_free_molecule_eV": {"covered": {"rev-vdW-DF2": 0.15, "r²SCAN+rVV10": 0.04, "optB88-vdW": 0.28, "RPBE": 0.99, "range": "0.95 eV, 260% of their mean size (0.24 eV without RPBE)", "signs": "agree"}, "clean": {"rev-vdW-DF2": -0.1, "r²SCAN+rVV10": -0.27, "optB88-vdW": -0.01, "RPBE": 0.76}}, "top_above_the_products_eV": {"covered": {"rev-vdW-DF2": 1.04, "r²SCAN+rVV10": 1.15, "optB88-vdW": 0.99, "RPBE": 0.88, "range": "0.27 eV, 27% of their mean size (0.16 eV without RPBE)"}, "clean": {"rev-vdW-DF2": 0.91, "r²SCAN+rVV10": 0.99, "optB88-vdW": 0.87, "RPBE": 0.81}}, "reaction_energy_eV": {"covered": {"rev-vdW-DF2": -0.28, "r²SCAN+rVV10": -0.36, "optB88-vdW": -0.05, "RPBE": 0.07, "range": "0.43 eV, 226% of their mean size (0.31 eV without RPBE)", "signs": "differ, but only by RPBE's"}, "clean": {"rev-vdW-DF2": -0.25, "r²SCAN+rVV10": -0.35, "optB88-vdW": -0.1, "RPBE": 0.07}}, "rise_of_the_top_from_the_clean_face_eV": {"rev-vdW-DF2": 0.25, "r²SCAN+rVV10": 0.31, "optB88-vdW": 0.29, "RPBE": 0.23, "range": "0.08 eV, 30% of their mean size (0.06 eV without RPBE)", "signs": "agree"}, "rates": {"about": "By transition-state theory, at kT/h over the highest in free energy of the top and the two sides, with no tunnelling, diffusion or count of equivalent paths. Where two fragments meet, a constant is per site, and is to be multiplied by both coverages. The adsorbate's atoms vibrate harmonically on a rigid slab, with imaginary modes and those under 50 cm⁻¹ raised to that, which understates the entropy of what is loosely bound. They leave out the layer's own vibrations and the entropy of its arrangements.", "°C": [200, 300, 400], "forward": {"rev-vdW-DF2_zero_point_change_to_the_top_eV": -0.17, "rev-vdW-DF2_prefactor_over_the_top_at_300_°C_per_s": "7.2e+11", "log10_rate_constant_per_s": {"rev-vdW-DF2": [5.6, 6.7, 7.5], "r²SCAN+rVV10": [5.3, 6.4, 7.3], "optB88-vdW": [3.6, 5.1, 6.1], "RPBE": [3.5, 5.0, 6.0], "range": [2.1, 1.7, 1.5], "range_without_RPBE": [2.0, 1.6, 1.4]}}, "backward": {"rev-vdW-DF2_zero_point_change_to_the_top_eV": 0.01, "rev-vdW-DF2_prefactor_over_the_top_at_300_°C_per_s": "2.8e+13", "log10_rate_constant_per_s": {"rev-vdW-DF2": [2.2, 4.2, 5.7], "r²SCAN+rVV10": [1.1, 3.3, 4.8], "optB88-vdW": [2.7, 4.7, 6.0], "RPBE": [3.9, 5.6, 6.8], "range": [2.8, 2.3, 2.0], "range_without_RPBE": [1.6, 1.4, 1.2]}}, "from_the_gas": {"about": "Of an ideal gas that is trapped at every collision, and then either leaves or takes this step, on 15 sites a nm². It assumes a free way to where the path begins, which may be a ready hole in the layer, so the real chance may be orders of magnitude lower.", "collisions_per_site_and_s_at_10_Pa": [14000.0, 13000.0, 12000.0], "log10_chance_per_collision_if_the_way_in_is_free": {"rev-vdW-DF2": [-4.5, -4.4, -4.2], "r²SCAN+rVV10": [-3.4, -3.5, -3.4], "optB88-vdW": [-6.0, -5.6, -5.2], "RPBE": [-13.5, -11.8, -10.5], "range": [10.1, 8.3, 7.1], "range_without_RPBE": [2.6, 2.1, 1.8]}}}, "in_rev-vdW-DF2": {"apart": {"CH3OH*": "O to 1 Ru", "CH2OH*": "C to 2 Ru; H to 1 Ru; O to 1 Ru", "H*": "H to 3 Ru"}, "along_the_path": {"before": {"eV_against_the_top_on_the_structures_mesh": -0.67, "parting_C1–H2_Å": 1.1, "bonded": "O to 1 Ru"}, "top": {"eV_against_the_top_on_the_structures_mesh": 0.0, "parting_C1–H2_Å": 1.48, "bonded": "C to 1 Ru; H to 1 Ru; O to 1 Ru"}, "after": {"eV_against_the_top_on_the_structures_mesh": -0.91, "parting_C1–H2_Å": 2.77, "bonded": "C to 2 Ru; H to 3 Ru; H to 1 Ru; O to 1 Ru"}}, "at_the_top": {"bonds_to_the_slab_Å": {"C1–Ru(s)": [2.3], "H2–Ru(s)": [1.7], "O5–Ru(s)": [2.38]}, "own_bonds_Å": {"C1–H3": 1.1, "C1–H4": 1.1, "C1–O5": 1.44, "O5–H6": 0.99}, "bader_charge_e": -0.19, "bader_charges_e": {"C1": 0.28, "H2": -0.03, "H3": 0.06, "H4": 0.03, "O5": -1.05, "H6": 0.52}, "work_function_eV": {"the_layer_alone": 3.68, "with_it": 3.53}, "wavenumbers_cm-1": "952i 111 127 159 230 399 510 562 745 901 1043 1157 1288 1387 1750 2927 2998 3269", "to_the_nearest_spectators_Å": ["H6–H(l) 2.66", "O5–H(l) 3.13"], "structure_Å": "C1 0.00 0.00 1.79; H2 0.64 1.00 0.92; H3 -1.03 -0.36 1.90; H4 0.24 0.67 2.63; O5 0.86 -1.15 1.81; H6 1.80 -0.83 1.72; Ru(s) -0.32 0.58 -0.42; Ru(s) 1.03 -1.76 -0.48; H(l) 4.14 -0.52 2.96; H(l) -0.48 -3.95 1.37"}}, "notes": ["Some of the clean face's values are from a cell of another width."], "doubts": ["The barrier to getting through the layer from the gas has no estimate here, and may be what limits this step."], "run_times": ["a search for a fragment's layers with the learned potential PET-MAD (260 atoms): 7,534 s on 16 vCPUs (AMD EPYC).", "anneals by molecular dynamics, and relaxations with a learned potential, and not DFT (140 atoms): 61 s on one shared H100.", "relaxations with a learned potential, and not DFT (140 atoms): 1 s on one shared H100.", "rev-vdW-DF2 relaxation of a slab in our DFT code, 5 runs (140 atoms): 224 to 499 s each on 16 vCPUs (AMD EPYC, Intel Xeon).", "rev-vdW-DF2 single point on a slab in our DFT code, with a search for lower electronic states, 3 runs (140 to 146 atoms): 154 to 2,796 s each on 16 vCPUs (AMD EPYC, Intel Xeon).", "a search for a fragment's poses with the learned potential PET-MAD (106 atoms): 218 s on 16 vCPUs (AMD EPYC).", "a search for a step's saddles with the learned potential PET-MAD, 2 runs (106 to 146 atoms): 1,890 to 2,058 s each on 16 vCPUs (AMD EPYC, Intel Xeon).", "a search for a fragment's poses among spectators with the learned potential PET-MAD (146 atoms): 580 s on 16 vCPUs (Intel Xeon).", "rev-vdW-DF2 search for a saddle and its ends in our DFT code, with the learned potential PET-MAD choosing the steps (146 atoms): 1,594 s on 16 vCPUs (AMD EPYC).", "r²SCAN+rVV10 single point on a slab in our DFT code, with a search for lower electronic states, 2 runs (140 to 146 atoms): 619 to 702 s each on 16 vCPUs (AMD EPYC, Intel Xeon).", "optB88-vdW single point on a slab in our DFT code, with a search for lower electronic states, 2 runs (140 to 146 atoms): 107 to 165 s each on 16 vCPUs (AMD EPYC).", "RPBE single point on a slab in our DFT code, with a search for lower electronic states, 2 runs (140 to 146 atoms): 106 to 237 s each on 16 vCPUs (AMD EPYC, Intel Xeon).", "rev-vdW-DF2 force constants of an adsorbate by finite differences in our DFT code (146 atoms): 1,153 s on 16 vCPUs (AMD EPYC)."]}